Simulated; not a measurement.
{"step": "ScHCp2* + H* → ScCp2* + H2*", "abbreviations": {"Cp": "cyclopentadienyl, C5H5"}, "face": "Al₃Sc(111)", "about": "Part of a network of reactions for the thermal atomic layer deposition of Al3Sc on itself. The slab was cut from the crystal at rev-vdW-DF2's lattice (a = 4.094 Å), and is 7.3 Å thick, with its lowest 50% of atoms held and Al and Sc outermost. In rev-vdW-DF2 it had the lowest surface energy of 9 endings of 5 low-index faces that aren't polar, each in its smallest cell, at chemical potentials midway between those of the film's equilibria with its two neighbouring solids. In rev-vdW-DF2's tests of this slab with Cl, CO and an adatom, a finer k-mesh than the energies' moved an energy of adsorption by up to 0.03 eV (2.3%), a wider cell (where the site was the same) by 0.04 eV (2.8%), and more held layers by 0.11 eV (7.6%), where the percentages are of those energies' mean size.", "method": "Plane-wave PAW DFT in our DFT code. rev-vdW-DF2 made the structures and vibrations, from starts that learned potentials proposed, and r²SCAN+rVV10, optB88-vdW and RPBE are single points on those structures. optB88-vdW is close kin to rev-vdW-DF2, so their agreement shows little, and RPBE has no dispersion, so it binds large fragments too weakly. A star marks what is adsorbed. Each fragment is alone in its cell on a clean face, where a film that grows is crowded and rough. Energies are electronic, with no zero-point energy unless they say so. The slab is Al84Sc28, with its lowest 56 atoms held, in a cell of 2.03 nm² by 27.5 Å, with a dipole correction. Its k-mesh is 2×2 shifted for structures and 2×2 shifted for energies, which are extrapolated from a Gaussian smearing of 0.2 eV. Each energy had a search for lower electronic states. rev-vdW-DF2's also tested for a magnet, and the other methods have spin only where it found one. Wavenumbers are with the slab held still, so by the reduced mass the stretch of a bond to one of its atoms is too low, by up to about half where that atom is much the lighter. Reactants and products are each at their lowest found, and apart, from runs that aren't among those timed here. For a metal complex that any cycle doses, a whole silane, H2, O2, O3 and N2O, that is only among the forms in which it lands from the gas. Atoms count as bonded within 1.22 times the sum of their covalent radii plus 0.1 Å, and hollows of different stacking aren't told apart.", "search": "The learned potential PET-MAD began 18 scans and 40 guesses with the bonds half made, and refined the lowest, which it also tried at 24 other places. Another learned potential climbed from 32 copies of the lowest tops. DFT tried 2 of the lowest paths, and a lower one may exist. Moves between sites and conformers are taken to be faster than the step. One calculator jumped between all these structures, which is the likely cause of any warning on its trajectory's energy.", "known_errors": ["Against 15 barriers of small molecules on Ru, Rh, Ir and NiAl, derived from measurements (three are those of functionals that match molecular beams, one of them RPBE), the mean absolute error was 0.41 eV (46% of the mean size) in rev-vdW-DF2, 0.50 (55%) in r²SCAN+rVV10, 0.35 (39%) in optB88-vdW and 0.16 (18%) in RPBE. On average rev-vdW-DF2 put the 7 from the gas 0.56 eV (77%) too low, the 5 splittings on the surface 0.29 eV (31%) too low and the 3 recombinations 0.28 eV (22%) too high. In rev-vdW-DF2, 29 differences between them of over 0.2 eV (0.87 on average) were 58% off, and 86% had the right sign. So rev-vdW-DF2 missed our pass mark (0.2 eV and 25%, with differences under 50% off and 85% right in sign). RPBE met it. Trends between faces are barely tested. No measured case had a halogen, a precursor or a large ligand, or was on Mo or a silicide.", "In all 26 whole reactions that were checked against tabulated enthalpies (of metal halides, carbonyls and RuO₄), all four methods put the way from the gaseous precursor to the film too far uphill, by a mean 1.6 to 1.9 eV a molecule (47% to 57% of the mean size). Their spread doesn't show this error, and how it's shared among the steps is unknown.", "A random 162 steps were searched again on PET-MAD alone, about three times as hard and from another seed. In rev-vdW-DF2 its top was over 0.1 eV lower (about 14% of a typical barrier) in 24, and that much higher in 11. Only 10 of the lower ones were converged saddles that lead to the products, and those were at most 0.5 eV lower.", "As a test of the program alone, VASP made r²SCAN+rVV10 single points on the same structures for 1099 steps of smaller fragments without spin. Its barriers differed from our DFT code's by a mean 0.004 eV (0.6% of their mean size), and by at most 0.03."], "outcome": "On the lowest proposed path DFT couldn't converge this step's saddle, so the barrier is only an estimate, which may be too high or too low. The top is no stationary point: DFT relaxed it with its reacting coordinates held where PET-MAD's path was highest, and with springs on any other bond within the adsorbate that was about to part. Its distances from the slab were held too, as a first relaxation slid away from that point or was otherwise unsound. ", "reaction_energy_eV": {"rev-vdW-DF2": 0.54, "r²SCAN+rVV10": 0.64, "optB88-vdW": 0.57, "RPBE": 0.42, "range": "0.22 eV, 41% of their mean size (0.10 eV without RPBE)", "signs": "agree"}, "in_rev-vdW-DF2": {"apart": {"ScHCp2*": "Sc to 3 Al; C to 1 Sc (×5); H to 1 Al and 1 Sc", "H*": "H to 2 Al and 1 Sc", "ScCp2*": "Sc to 3 Al and 1 Sc; C to 1 Sc (×5)", "H2*": "H to 1 Sc (×2)"}, "at_the_top": {"bonds_to_the_slab_Å": {"Sc1–Al(s)": [2.96, 3.2], "C14–Sc(s)": [2.62], "H15–Sc(s)": [2.11], "H22–Sc(s)": [2.12], "H23–Sc(s)": [2.11]}, "own_bonds_Å": {"Sc1–C2": 2.54, "Sc1–C4": 2.51, "C2–C4": 1.41, "Sc1–C6": 2.5, "C4–C6": 1.42, "Sc1–C8": 2.59, "C6–C8": 1.42, "Sc1–C10": 2.61, "C2–C10": 1.42, "C8–C10": 1.42, "Sc1–C12": 2.54, "Sc1–C14": 2.58, "C12–C14": 1.43, "Sc1–C16": 2.6, "C14–C16": 1.43, "Sc1–C18": 2.54, "C16–C18": 1.41, "Sc1–C20": 2.51, "C12–C20": 1.41, "C18–C20": 1.43}, "bader_charge_e": 0.01, "bader_charges_e": {"Sc1": 1.55, "C2": -0.15, "C4": -0.11, "C6": -0.17, "C8": -0.17, "C10": -0.17, "C12": -0.15, "C14": -0.27, "C16": -0.14, "C18": -0.12, "C20": -0.14}, "work_function_eV": {"clean": 4.43, "with_it": 3.88}, "d_band_centre_of_the_bonded_atoms_when_clean_eV": 1.96, "largest_move_of_a_slab_atom_Å": 0.18, "wavenumbers_cm-1": "35 44 54 76 88 98 120 124 186 214 218 224 244 262 281 290 307 571 584 590 592 594 748 752 760 782 792 805 810 822 824 842 861 882 889 894 989 992 1021 1038 1047 1054 1057 1080 1084 1127 1137 1228 1232 1335 1347 1360 1369 1415 1417 1424 1425 1433 1536 2798 2985 3089 3111 3124 3126 3130 3134 3148 3160", "structure_Å": "Sc1 0.00 0.00 2.55; C2 1.33 1.69 3.91; H3 2.35 1.46 4.18; C4 0.16 1.37 4.64; H5 0.14 0.85 5.60; C6 -0.96 1.84 3.93; H7 -2.01 1.76 4.23; C8 -0.49 2.53 2.78; H9 -1.12 3.13 2.12; C10 0.92 2.44 2.77; H11 1.62 3.03 2.17; C12 -1.07 -2.20 3.25; H13 -2.10 -2.42 2.96; C14 0.10 -2.57 2.52; H15 0.08 -3.47 1.86; C16 1.23 -2.16 3.28; H17 2.27 -2.35 3.02; C18 0.77 -1.51 4.44; H19 1.40 -1.09 5.22; C20 -0.66 -1.53 4.43; H21 -1.32 -1.13 5.19; H22 -2.91 0.66 1.81; H23 -3.63 1.30 1.95; Al(s) 1.25 0.06 -0.13; Al(s) -1.55 -0.87 -0.11; Sc(s) 0.62 -2.73 -0.04; Sc(s) -3.69 0.99 -0.14"}}, "notes": ["Whatever has over nine atoms other than H is in a wider cell than the rest. Each energy is taken against its own cell's clean slab."], "doubts": ["Some of these results are doubtful; see the notes after them."], "notes_on_the_results": {"doubts": ["ScHCp2* has a ring that lies on the slab, and holds its Sc by only one carbon, so it's well on the way to splitting."]}, "run_times": ["a search for a fragment's poses with the learned potential PET-MAD (134 atoms): 1,631 s on 16 vCPUs (Intel Xeon).", "a search for a step's saddles with the learned potential PET-MAD (135 atoms): 2,693 s on 16 vCPUs (AMD EPYC).", "rev-vdW-DF2 search for a saddle and its ends in our DFT code, with the learned potential PET-MAD choosing the steps (135 atoms): 9,524 s on 16 vCPUs (Intel Xeon).", "rev-vdW-DF2 relaxation of a slab in our DFT code (112 atoms): 53 s on 16 vCPUs (AMD EPYC).", "rev-vdW-DF2 single point on a slab in our DFT code, with a search for lower electronic states, 3 runs (112 to 135 atoms): 47 to 405 s each on 16 vCPUs (AMD EPYC).", "r²SCAN+rVV10 single point on a slab in our DFT code, with a search for lower electronic states, 2 runs (112 to 135 atoms): 153 to 487 s each on 16 vCPUs (AMD EPYC, Intel Xeon).", "optB88-vdW single point on a slab in our DFT code, with a search for lower electronic states, 2 runs (112 to 135 atoms): 37 to 50 s each on 16 vCPUs (AMD EPYC).", "RPBE single point on a slab in our DFT code, with a search for lower electronic states, 2 runs (112 to 135 atoms): 37 to 74 s each on 16 vCPUs (AMD EPYC, Intel Xeon).", "searches for saddles and their ends with a learned potential, and not DFT (135 atoms): 23 s on one shared H100.", "rev-vdW-DF2 relaxation of a held top in our DFT code, with the learned potential PET-MAD choosing the steps (135 atoms): 318 s on 16 vCPUs (AMD EPYC).", "rev-vdW-DF2 force constants of an adsorbate by finite differences in our DFT code, 4 runs (135 atoms): 757 to 3,157 s each on 16 vCPUs (AMD EPYC, Intel Xeon)."]}